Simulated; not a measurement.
{"formula": "Li7UO6", "space_group": "R3", "property": "relaxed structure and formation energy", "method": {"name": "r²SCAN+U (U = 1 eV on uranium)", "program": "dft", "known_error": "On oxides and halides of Ce and uranium in our tests, it missed measured formation enthalpies by 0.04 eV per atom on average."}, "notes": ["A learned potential took the relaxation's first steps, and DFT finished it. No distortion of lower symmetry was looked for, except any that an order of spins or orbitals brings, so the crystal may be unstable against one.", "The values with spin–orbit coupling rest on a further run, with no atom moved and the spins started along c. All the others leave it out.", "The hull is built from a list of measured and predicted phases of these elements, in the same method. Most of those were relaxed by a learned potential and then loosely by DFT, which in a few left the potential's cell as it was.", "The energies of the metals with a U, and of O₂, F₂ and Cl₂, each have a shift that is fitted to measured formation enthalpies.", "A label such as Li1 counts that element's sites, in the structure's order.", "The formation energy is relative to bcc Li, uranium's fitted energy and O₂'s fitted energy.", "The moments on uranium are the spins alone, without the orbital moment, which opposes the spin and is usually as large or larger. The real moments on uranium, and their order, may be quite different, or they may vanish.", "Uranium has no stable isotope, so this crystal is radioactive.", "The formation energy isn't corrected for spin–orbit coupling.", "In our tests on UO₂, CeO₂ and CeF₃, the gap in r²SCAN+U was about 1 to 3 eV too narrow (against the measured gaps in Chen and Kaltsoyannis, J. Phys. Chem. C 126, 11426, 2022; Lukens et al., Chemical Science, 2023; and Itoh et al., Journal of Luminescence, 2009).", "With spin–orbit coupling a gap in r²SCAN+U is usually too narrow, so it needn't be nearer the real one than the gap without.", "r²SCAN+U can choose the wrong magnetic order, or give one to a crystal that really has none."], "caution": "Some of these results are doubtful; see the notes after them.", "structure": {"cell": {"a": 5.638, "c": 15.507}, "sites": [["Li", "3a", 0, 0, 0], ["Li", "9b", 0.0018, 0.3867, 0.4741], ["Li", "9b", 0.0143, 0.7264, 0.5674], ["U", "3a", 0, 0, 0.3557], ["O", "9b", 0.0419, 0.6772, 0.1084], ["O", "9b", 0.0442, 0.3416, 0.9362]], "relaxed_in": "r²SCAN+U (U = 1 eV on uranium)", "before_relaxation": {"source": "a calculated one from the Alexandria database", "space_group": "R3", "cell": {"a": 5.716, "c": 15.613}, "sites": [["Li", "3a", 0, 0, 0], ["Li", "9b", 0.0027, 0.3866, 0.4716], ["Li", "9b", 0.0142, 0.7266, 0.5666], ["U", "3a", 0, 0, 0.354], ["O", "9b", 0.0431, 0.6763, 0.1058], ["O", "9b", 0.0457, 0.344, 0.9353]]}}, "values": {"formation_energy_eV_per_atom": -2.466, "energy_above_hull_meV_per_atom": 19, "band_gap_eV": 2.79, "gap_is_direct": true, "least_direct_gap_eV": 2.79, "density_g_per_cm3": 4.47, "volume_Å3_per_atom": 10.16, "magnetic_order": "ferromagnetic", "kind_of_order_is_decided_in_this_method": false, "net_moment_μB_per_formula_unit": 1.0, "band_gap_with_spin_orbit_eV": 2.57, "dimensions_of_bonding": 3, "is_polar": true, "nearest_neighbours_Å": {"Li–O": 1.86, "U–O": 2.14}, "neighbours": {"Li1": "6 O (3 at 2.07 and 3 at 2.57 Å) and 3 Li at 2.51 Å [LiO₆ octahedron, uneven bonds, angles 82 to 99°]", "Li2": "4 O at 1.86 to 2.08 Å [LiO₄ tetrahedron, uneven bonds, angles 91 to 127°]", "Li3": "4 O at 1.94 to 2.03 Å [LiO₄, with angles of 96 to 134°]", "U": "6 O (3 at 2.14 and 3 at 2.19 Å) [UO₆ octahedron, angles 85 to 98°]", "O1": "5 Li (4 at 1.86 to 2.08 and 1 at 2.57 Å) and 1 U at 2.14 Å", "O2": "5 Li at 1.94 to 2.07 Å and 1 U at 2.19 Å"}, "shortest_distances_of_other_pairs_Å": {"Li–Li": 2.37, "Li–U": 2.82}, "lowest_mixture_of_other_formulas": [{"formula": "Li3UO4", "space_group": "I4/mmm", "share_of_atoms": 0.571, "formation_energy_eV_per_atom": -2.817, "structure_is_from": "the Materials Project"}, {"formula": "Li2O", "space_group": "Fm-3m", "share_of_atoms": 0.429, "formation_energy_eV_per_atom": -2.031, "structure_is_from": "the Materials Project"}], "energy_above_that_mixture_meV_per_atom": 14}, "notes_on_the_results": {"notes": ["The lowest orders that were compared lie within 1 meV per magnetic atom of each other, so in this method the crystal would order only below about 10 K, if at all, unless other pairs of spins couple more strongly.", "Through its 6 O, Li1 shares edges with 6 Li and 3 U, and corners with 12 Li (Li–O–Li 116 to 156°). Through their 4 O, Li2 and Li3 each share edges with 4 Li and 1 U, and corners with 8 Li (Li–O–Li 88 to 156°) and 2 U. Through its 6 O, U shares edges with 9 Li, and corners with 12 Li.", "The crystal lies 19 meV per atom above another structure of this formula, one built by analogy with a form of Li₇BiO₆, in space group P1. That structure has a formation energy of −2.484 eV per atom and 10.0 Å³ per atom, and is listed with 14 atoms in its primitive cell. On its own mesh of k-points, that structure's gap is 2.8 eV in r²SCAN+U (a full calculation may find another magnetic order, and a gap that differs by about 1 eV).", "The relaxed crystal is itself among the listed phases, one from Alexandria.", "The magnetic order is undecided, since the lowest states are too close to rank with confidence.", "The gap depends on the order: in r²SCAN+U and on the same k-points, another state, with opposed spins and no net moment, has a gap that is 0.07 eV wider.", "Occupations of the f shells' natural orbitals, out of 1 for each spin, with U = 1 eV on uranium: U, majority 1.00, 0.23 × 2, 0.21, 0.09 × 2, 0.07 and minority 0.18 × 2, 0.16, 0.09 × 2, 0.07, 0.00. These 5f orbitals are found without spin–orbit coupling, which would mix them, so the real states are combinations of them.", "The electrons with a U may settle in several states, and this is the lowest that a search found in this cell.", "The band gap is direct, at the zone-boundary point k = (0, 0, 1.5). Both edges of the gap belong to the majority spin. Here k is in the reciprocal axes of the conventional cell."]}, "run_times": {"relaxation_and_ground_state": ["The learned potential PET-OMat, first guess at the structure, which DFT may not use (14 atoms): 13 s on 4 vCPUs (AMD EPYC).", "r²SCAN+U single point, 7 runs: from 5 s (14 atoms, 4×4×4 k-mesh, light settings) to 22 s (28 atoms, 32 k-points, spin-polarised, light settings) on 4 vCPUs, summing to 99 s.", "r²SCAN+U single point, 5 runs (spin-polarised): from 10 s (28 atoms, 32 k-points, light settings) to 52 s (28 atoms, 196 k-points) on 16 vCPUs, summing to 2.1 min.", "r²SCAN+U search for the lowest filling of the orbitals, 2 runs (14 atoms, spin-polarised, light settings): 6 s (16 k-points) and 79 s (25 k-points) on 4 vCPUs.", "r²SCAN+U relaxation (14 atoms, 4×4×4 k-mesh, spin-polarised, 7 steps): 29 s on 16 vCPUs (AMD EPYC).", "r²SCAN+U single point with band energies, 2 runs (14 atoms, 392 k-points, spin-polarised): 22 s (bands at 89 k-points) and 29 s (bands at 34 k-points) on 16 vCPUs.", "r²SCAN+U single point with band energies (14 atoms, 50 k-points, bands at 12 k-points, spin-polarised): 23 s on 4 vCPUs (Intel Xeon).", "r²SCAN+U+SOC single point with band energies, 2 runs (14 atoms, 50 k-points): 25 s (bands at 12 k-points) and 65 s (with a search for the band edges over many further k-points) on 16 vCPUs (AMD EPYC).", "Together these used 94 vCPU-minutes."]}}